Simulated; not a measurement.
{"material": "amorphous SiO₂/largely crystalline HfO₂ with an oxide layer of V, at 10.9×10¹⁴ cations/cm²", "family": "thinner and thicker dipole layers between amorphous silica and largely crystalline hafnia", "design": {"dopant": "V", "codopant": null, "share": 50, "cations": 12}, "added_cations_1e14_per_cm2": {"V": 10.88}, "method": "Learned potentials made this structure. NEP89 quenched the two films, and PET-MAD relaxed them, and then, with every mass set to 25 u, melted the middle of the stack at 5000 K, held it at 3200 K for 4.5 ps, cooled it to 1400 K in 9 ps and then to 100 K, and relaxed it. r²SCAN at 500 eV (PAW, Γ point, dipole correction) then relaxed it for up to 12 steps, towards 0.12 eV/Å. Atoms tagged 0 stayed where the potentials put them, and those tagged 2 moved as one body. The undoped stacks' and crystalline oxides' values were calculated beforehand in the DFT code, with the same PAW files. A threshold shift is the vacuum step of a blank, which is the same stack with a layer of HfO₂, less this stack's. Each film's order is measured by the strongest Bragg peak of its outermost 12 cations, which is 1 in a perfect crystal. With only that many atoms, even a glass has a sizeable peak by chance. They are mostly atoms that are held during the melt, so either film can be less ordered nearer the layer. A cell counts only if a chain of bonds to oxygen joins the silica to the hafnia. By our own rule, a bond is within 1.25 times the sum of two covalent radii, or 3.1 Å for Ag, Cd, Hg, Tl, Pb, Bi and Po. This test wasn't applied to the blank's cells, or to those of the check against measurements. The blank's layer has as many cations as this one. What HSE06 adds to the blank is taken from a blank with eight.", "check_against_measurements": "At this dose the method failed its check. With La, Al and Y, mean shifts from the blank were 0.37 V off, where predicting no shift gives 0.29, though the three came out in the measured order. From the stack with no layer, which wasn't the check's zero, they were 0.20 V off. The measured values were interpolated or scaled from other doses, and the other elements and quantities are unchecked at this one. No measured shift was compared for V.", "limits": "There is no silicon channel, gate metal or fixed charge, and the layer was put at the interface by hand. The potentials have no explicit long-range electrostatics. PET-MAD's energies favour large dipoles more than r²SCAN's do, so it probably exaggerates differences between layers. The slab's free faces can set its gap. The melt's height is fixed by an assumed volume for each oxide, which the added thickness mostly repeats.", "zero_of_the_shifts": "The blank only adds HfO₂ to HfO₂, which should shift nothing, yet its vacuum step lies 0.41 ± 0.05 V from that of the stack with no layer, for an unknown cause. So the zero of these shifts is unsure by about that much, and those from the blank were mostly more negative than the measured ones.", "threshold_shift_of_all_cells_V": {"mean": -0.652, "standard_error": 0.079, "cells": 111, "mean_from_the_stack_with_no_layer": -0.259}, "r2SCAN": {"vacuum_step_hafnia_less_silica_eV": -0.59, "slab_gap_eV": 1.783, "highest_filled_state_shares": {"Si": 0.0, "O": 0.96, "Hf": 0.04, "V": 0.0}, "lowest_empty_state_shares": {"Si": 0.0, "O": 0.25, "Hf": 0.02, "V": 0.72}, "threshold_shift_V": -0.725, "largest_force_left_eV_per_angstrom": 0.062, "dopants": {"V": {"effective_coordination_number": 3.89, "oxygen_bond_angstrom": 1.737, "share_of_its_oxygens_on_Si": 0.05, "share_of_its_oxygens_on_Hf": 0.77}}, "strongest_Bragg_peak_of_the_outermost": {"Hf": 1.0, "Si": 0.59}, "fewest_bonds_to_cut_to_part_the_films": 3, "Si_O_Si_bridges": 47, "oxygens_on_one_Si": 2, "O_O_bonds": 0}, "structure_from_the_learned_potentials": {"cell_angstrom": [10.5, 10.5, 32.0], "elements": "Si Si Si Si O Si O O O O O O O O Si O Si O O O O Si Si O Si O Si Si O Si O Si O O Si O O Si Si O Si O O O Si O Si O O O O O O O O Si O O O Si O O O O O O Si O O O Si O O O O Hf Hf Hf O O Hf O Hf O Hf O O Hf O O Hf Hf O O Hf Hf O O Hf Hf O O O O Hf O O Hf O Hf O O Hf O O O O O O O Hf O O O O Hf Hf O O O O O Hf Hf O O O O O O O O Hf Hf V O O V O V O O O V O O O O O O O O V O V V O O V O V O V O O O O O O V O O O O V O", "tags": "101101010100101010011001100100000010100100011100110111110010110101011110122222222111122111122121111111221112212121212212111211212211122212122222111111111111111111111111111111111111111111", "positions_angstrom": [[5.422, 9.841, 12.797], [0.029, 0.477, 6.365], [4.286, 1.183, 11.036], [1.38, 1.08, 10.026], [0.359, 4.674, 5.726], [9.243, 2.432, 11.086], [9.82, 3.483, 7.748], [8.484, 1.137, 11.706], [0.684, 6.24, 7.936], [6.778, 9.566, 11.923], [0.181, 1.954, 5.714], [3.672, 9.9, 8.017], [10.317, 7.571, 10.148], [10.15, 7.222, 5.737], [4.52, 3.874, 9.676], [7.643, 7.976, 5.815], [10.297, 6.19, 9.276], [6.54, 6.491, 7.613], [8.519, 3.264, 5.445], [4.861, 10.447, 10.15], [7.517, 5.6, 22.868], [5.299, 6.483, 8.625], [2.772, 0.63, 7.416], [3.53, 4.024, 13.349], [8.25, 10.035, 11.44], [7.267, 3.893, 7.667], [9.726, 9.904, 8.886], [2.898, 4.805, 12.045], [4.418, 3.445, 8.116], [9.18, 8.419, 6.242], [9.658, 9.838, 5.566], [4.358, 3.107, 6.546], [4.987, 6.878, 5.534], [2.139, 1.494, 8.644], [10.456, 4.9, 11.872], [1.559, 10.446, 6.574], [4.21, 8.758, 12.595], [0.732, 6.16, 6.306], [6.57, 6.749, 6.025], [5.273, 7.995, 9.214], [3.713, 6.039, 6.197], [9.44, 8.628, 7.86], [3.912, 6.239, 7.801], [4.992, 2.541, 10.489], [4.198, 9.192, 9.38], [3.186, 6.397, 12.018], [8.556, 4.02, 8.622], [9.779, 0.637, 7.81], [4.837, 0.839, 12.522], [1.412, 8.272, 12.259], [2.232, 6.563, 5.804], [0.219, 2.097, 10.487], [5.421, 5.253, 9.7], [8.631, 7.71, 17.887], [8.338, 3.068, 9.898], [10.413, 7.848, 11.774], [7.074, 5.351, 5.374], [8.817, 5.601, 8.945], [9.407, 3.688, 12.14], [9.993, 3.36, 6.137], [0.37, 5.072, 10.31], [2.646, 1.103, 11.065], [3.708, 4.437, 5.849], [0.603, 10.142, 9.766], [3.584, 1.677, 6.457], [10.027, 6.374, 12.428], [7.146, 3.866, 6.043], [3.192, 4.256, 10.55], [3.028, 8.507, 10.279], [8.429, 9.904, 9.836], [2.968, 8.001, 11.828], [5.812, 2.971, 5.812], [0.209, 4.636, 16.822], [0.699, 6.653, 26.573], [7.702, 6.652, 26.566], [4.202, 0.034, 25.095], [5.951, 2.698, 26.196], [7.701, 0.036, 25.097], [5.951, 4.169, 24.803], [9.454, 6.697, 24.61], [9.45, 2.698, 26.202], [7.132, 9.722, 20.456], [2.14, 9.174, 22.23], [4.184, 2.719, 23.196], [2.706, 10.244, 19.078], [5.952, 6.696, 24.61], [9.452, 4.169, 24.812], [0.879, 3.953, 20.489], [2.239, 1.281, 18.001], [3.47, 7.473, 21.258], [5.97, 10.024, 22.156], [7.702, 5.283, 25.093], [7.697, 3.846, 26.623], [0.938, 0.194, 22.963], [0.702, 5.285, 25.098], [9.903, 9.355, 17.103], [4.734, 0.42, 18.502], [0.034, 10.17, 15.3], [1.035, 2.664, 17.369], [2.392, 1.813, 22.471], [4.808, 9.307, 20.473], [5.696, 6.532, 21.043], [2.448, 1.449, 24.613], [2.45, 9.422, 24.812], [9.193, 1.568, 22.407], [4.049, 10.199, 22.961], [9.867, 0.648, 20.584], [0.699, 0.036, 25.099], [5.953, 1.446, 24.613], [7.878, 4.397, 21.159], [2.448, 6.7, 24.615], [2.867, 8.592, 15.701], [4.201, 5.284, 25.094], [5.781, 1.453, 21.551], [4.203, 6.65, 26.568], [0.374, 7.447, 16.507], [9.45, 9.42, 24.807], [4.202, 3.843, 26.621], [2.773, 3.409, 21.206], [5.952, 9.418, 24.806], [3.755, 4.678, 17.758], [1.385, 8.784, 20.383], [8.497, 2.558, 20.669], [0.701, 1.403, 26.573], [2.86, 6.283, 16.948], [0.268, 7.13, 20.936], [2.451, 2.698, 26.199], [6.634, 8.189, 22.677], [7.7, 9.094, 26.623], [0.698, 9.096, 26.624], [0.104, 6.128, 18.94], [4.09, 5.793, 19.373], [3.731, 5.236, 21.261], [2.45, 7.948, 26.2], [4.202, 9.093, 26.622], [0.701, 3.846, 26.626], [7.784, 0.185, 22.944], [7.701, 1.403, 26.572], [8.812, 7.709, 20.626], [4.2, 1.401, 26.568], [2.451, 4.17, 24.81], [9.451, 1.449, 24.616], [5.952, 7.946, 26.196], [9.45, 7.947, 26.196], [4.522, 7.762, 19.882], [4.451, 5.722, 23.054], [0.775, 2.555, 15.151], [7.926, 8.604, 19.504], [1.36, 4.363, 12.483], [7.105, 6.151, 17.985], [2.917, 3.536, 16.14], [5.709, 5.667, 17.234], [9.339, 9.014, 12.131], [6.116, 6.608, 22.694], [2.577, 0.519, 20.944], [1.732, 5.685, 21.086], [6.377, 7.694, 18.929], [6.155, 1.365, 16.25], [3.503, 8.314, 18.505], [7.661, 2.977, 22.877], [8.893, 9.938, 18.761], [7.947, 9.747, 16.19], [9.184, 1.383, 19.227], [5.072, 3.096, 18.156], [10.271, 1.146, 14.514], [2.182, 3.89, 14.599], [8.398, 1.213, 14.493], [1.287, 9.315, 17.848], [5.789, 2.727, 22.629], [1.672, 5.356, 14.771], [7.13, 0.317, 15.274], [8.35, 5.535, 16.91], [2.246, 7.876, 16.954], [0.297, 0.964, 13.04], [9.752, 5.082, 21.199], [7.366, 5.14, 19.331], [2.084, 3.954, 18.671], [7.393, 1.556, 18.68], [10.005, 1.104, 17.53], [5.802, 1.594, 18.0], [0.794, 7.82, 22.675], [0.53, 2.682, 22.136], [10.318, 2.869, 19.057], [5.704, 4.005, 21.454], [10.053, 6.055, 17.353], [5.994, 9.868, 14.323]]}, "structure_after_r2SCAN": {"cell_angstrom": [10.5, 10.5, 32.0], "elements": "Si Si Si Si O Si O O O O O O O O Si O Si O O O O Si Si O Si O Si Si O Si O Si O O Si O O Si Si O Si O O O Si O Si O O O O O O O O Si O O O Si O O O O O O Si O O O Si O O O O Hf Hf Hf O O Hf O Hf O Hf O O Hf O O Hf Hf O O Hf Hf O O Hf Hf O O O O Hf O O Hf O Hf O O Hf O O O O O O O Hf O O O O Hf Hf O O O O O Hf Hf O O O O O O O O Hf Hf V O O V O V O O O V O O O O O O O O V O V V O O V O V O V O O O O O O V O O O O V O", "tags": "101101010100101010011001100100000010100100011100110111110010110101011110122222222111122111122121111111221112212121212212111211212211122212122222111111111111111111111111111111111111111111", "positions_angstrom": [[5.545, 9.955, 12.901], [0.029, 0.477, 6.365], [4.346, 1.19, 11.019], [1.416, 1.067, 10.036], [0.359, 4.674, 5.726], [9.326, 2.475, 11.114], [9.82, 3.483, 7.748], [8.611, 1.166, 11.763], [0.684, 6.24, 7.936], [6.864, 9.628, 11.984], [0.181, 1.954, 5.714], [3.672, 9.9, 8.017], [10.362, 7.585, 10.151], [10.15, 7.222, 5.737], [4.533, 3.892, 9.675], [7.643, 7.976, 5.815], [10.304, 6.194, 9.284], [6.54, 6.491, 7.613], [8.519, 3.264, 5.445], [4.955, 10.488, 10.111], [7.926, 6.092, 23.053], [5.299, 6.483, 8.625], [2.772, 0.63, 7.416], [3.678, 4.14, 13.384], [8.334, 10.075, 11.48], [7.267, 3.893, 7.667], [9.726, 9.904, 8.886], [3.005, 4.904, 12.091], [4.418, 3.445, 8.116], [9.18, 8.419, 6.242], [9.658, 9.838, 5.566], [4.358, 3.107, 6.546], [4.987, 6.878, 5.534], [2.139, 1.494, 8.644], [10.546, 4.957, 11.894], [1.559, 10.446, 6.574], [4.32, 8.855, 12.715], [0.732, 6.16, 6.306], [6.57, 6.749, 6.025], [5.282, 8.002, 9.197], [3.713, 6.039, 6.197], [9.44, 8.628, 7.86], [3.912, 6.239, 7.801], [5.014, 2.564, 10.474], [4.251, 9.231, 9.385], [3.35, 6.486, 12.046], [8.556, 4.02, 8.622], [9.779, 0.637, 7.81], [4.907, 0.9, 12.508], [1.501, 8.296, 12.284], [2.232, 6.563, 5.804], [0.289, 2.112, 10.507], [5.457, 5.254, 9.685], [9.022, 8.154, 18.058], [8.394, 3.084, 9.925], [10.502, 7.884, 11.777], [7.074, 5.351, 5.374], [8.817, 5.601, 8.945], [9.518, 3.728, 12.162], [9.993, 3.36, 6.137], [0.399, 5.088, 10.313], [2.706, 1.071, 11.046], [3.708, 4.437, 5.849], [0.615, 10.146, 9.761], [3.584, 1.677, 6.457], [10.088, 6.427, 12.434], [7.146, 3.866, 6.043], [3.247, 4.316, 10.596], [3.121, 8.607, 10.366], [8.455, 9.932, 9.868], [3.088, 8.087, 11.91], [5.812, 2.971, 5.812], [0.628, 5.055, 17.015], [1.122, 7.167, 26.774], [8.126, 7.167, 26.767], [4.625, 0.548, 25.297], [6.374, 3.213, 26.397], [8.125, 0.55, 25.298], [6.374, 4.683, 25.004], [9.877, 7.212, 24.812], [9.874, 3.212, 26.404], [7.526, 10.188, 20.65], [2.566, 9.668, 22.452], [4.596, 3.224, 23.416], [3.077, 10.652, 19.306], [6.376, 7.211, 24.812], [9.875, 4.684, 25.013], [1.295, 4.414, 20.667], [2.579, 1.688, 18.242], [3.867, 7.92, 21.427], [6.396, 10.505, 22.345], [8.125, 5.798, 25.294], [8.121, 4.36, 26.824], [1.37, 0.68, 23.162], [1.125, 5.8, 25.3], [10.258, 9.774, 17.272], [5.114, 0.864, 18.694], [0.358, 10.572, 15.454], [1.39, 3.061, 17.572], [2.812, 2.297, 22.663], [5.208, 9.754, 20.651], [6.094, 7.012, 21.231], [2.871, 1.964, 24.815], [2.874, 9.936, 25.013], [9.596, 2.06, 22.598], [4.473, 10.659, 23.155], [10.233, 1.098, 20.772], [1.123, 0.55, 25.3], [6.376, 1.96, 24.814], [8.287, 4.875, 21.348], [2.871, 7.215, 24.816], [3.248, 9.05, 15.902], [4.625, 5.799, 25.296], [6.17, 1.94, 21.775], [4.626, 7.165, 26.77], [0.749, 7.88, 16.633], [9.874, 9.935, 25.008], [4.625, 4.358, 26.823], [3.19, 3.88, 21.407], [6.375, 9.933, 25.008], [4.123, 5.122, 17.927], [1.823, 9.274, 20.581], [8.861, 3.014, 20.838], [1.124, 1.918, 26.775], [3.206, 6.702, 17.1], [0.716, 7.6, 21.12], [2.874, 3.212, 26.4], [7.034, 8.671, 22.872], [8.123, 9.609, 26.825], [1.121, 9.61, 26.825], [0.53, 6.632, 19.093], [4.499, 6.218, 19.542], [4.162, 5.7, 21.446], [2.873, 8.463, 26.401], [4.625, 9.607, 26.824], [1.125, 4.36, 26.827], [8.189, 0.684, 23.134], [8.125, 1.918, 26.774], [9.251, 8.195, 20.8], [4.624, 1.916, 26.769], [2.875, 4.685, 25.011], [9.874, 1.964, 24.818], [6.375, 8.461, 26.397], [9.874, 8.462, 26.398], [4.928, 8.209, 20.066], [4.868, 6.222, 23.243], [1.081, 2.901, 15.327], [8.325, 9.06, 19.695], [1.467, 4.536, 12.534], [7.513, 6.611, 18.165], [3.266, 3.934, 16.296], [6.119, 6.13, 17.411], [9.446, 9.066, 12.143], [6.52, 7.09, 22.901], [3.009, 0.988, 21.151], [2.154, 6.146, 21.244], [6.793, 8.155, 19.096], [6.486, 1.639, 16.389], [3.883, 8.736, 18.685], [8.096, 3.479, 23.068], [9.254, 10.395, 18.915], [8.252, 10.032, 16.262], [9.543, 1.833, 19.418], [5.448, 3.514, 18.228], [10.54, 1.522, 14.657], [2.477, 4.158, 14.772], [8.671, 1.518, 14.628], [1.634, 9.715, 18.035], [6.202, 3.205, 22.858], [1.978, 5.642, 14.818], [7.398, 0.588, 15.363], [8.77, 5.985, 17.084], [2.608, 8.313, 17.132], [0.54, 1.322, 13.176], [10.163, 5.547, 21.354], [7.777, 5.607, 19.517], [2.488, 4.38, 18.85], [7.763, 2.008, 18.838], [10.35, 1.556, 17.695], [6.178, 2.005, 18.136], [1.234, 8.283, 22.852], [0.931, 3.148, 22.308], [10.709, 3.308, 19.257], [6.117, 4.476, 21.668], [10.464, 6.49, 17.51], [6.216, 10.169, 14.38]]}, "notes_on_the_results": {"note": "This is one small cell. Its step scatters from cell to cell by 0.6 to 1.2 V, depending on the layer, so only the mean of many is a prediction. A state's shares are as the DFT code divides it among the atoms, and another division would give other shares. In 27 of the 111 cells in the mean, cutting 3 bonds or fewer would part the two films. The other 84 have a mean shift of −0.61 ± 0.08 V."}, "run_times": ["melt and quench of 2 cells with the learned potential PET-MAD, 64 runs (186 atoms): 2,496 to 8,073 s each on 4 vCPUs (AMD EPYC, Intel Xeon).", "r²SCAN relaxation, 127 runs (186 atoms): 136 to 1,476 s each on 16 vCPUs (AMD EPYC, Intel Xeon).", "HSE06 single point, 4 runs (186 atoms): 783 to 1,793 s each on 16 vCPUs (AMD EPYC, Intel Xeon)."]}